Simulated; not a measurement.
{"formula": "La4GeTe3", "space_group": "Cmmm", "property": "orbital make-up of the electronic states", "method": {"name": "r²SCAN+rVV10, with Löwdin's projections of the states", "program": "our DFT code", "known_error": "In our tests on 61 crystals, our DFT code and VASP agreed within 0.05 eV on a centre and 1 point on a share nine times in ten, but another choice of orbitals often changes a share by 10 to 60% of itself, and typically moves a centre by 0.1 eV, or by 0.3 for an early metal's d and 0.7 for a metal's p."}, "notes": ["Our DFT code projects the states on free atoms' orbitals, made orthogonal by Löwdin's method, and our own script averages over energy, so counts and shares are approximate.", "A shell's centre is the mean energy of the middle 80% of its filled states, over all its element's atoms, and its marks are the means around their 10% and 90% points. Its count includes its share of the bonds, so a formally empty shell has one too.", "Energies are from the Fermi level, and states are counted down to −12 eV, or −17 for La 5d, Ge 4s, Ge 4p, Te 5s and Te 5p. A shell may have gaps between its marks, so its centre is a mean and needn't be a level. Weight in a distant band can pull a mark far out, and the centre too.", "Densities of states are of both spins, and are converged to about 5%, except beside narrow peaks and in dips. Those at the Fermi level are averaged over about 0.1 eV, so beside a steep edge they take in its tail.", "The rest of the states lies in shells that aren't named, such as most elements' outer s, or in no orbital, as between the atoms. Most metals' empty p shells aren't projected on, so their neighbours' counts and shares take in part of that weight.", "The d shell of La is wide enough to take in part of the neighbours' states, so its weight in the filled states and at the Fermi level can be too high.", "The f shell of La is empty in the free atom, so its count is mixed in from other states, and its weight in the filled states and at the Fermi level depends much on the projection.", "These states are calculated without spin–orbit coupling, which would split Te 5p."], "values": {"filled_shells": {"La 5d": {"electrons_per_atom": 2.1, "centre_eV": null, "lower_mark_eV": null, "upper_mark_eV": -0.4}, "La 4f": {"electrons_per_atom": 0.2, "centre_eV": -2.02, "lower_mark_eV": -4.4, "upper_mark_eV": -0.2}, "Ge 4s": {"electrons_per_atom": 1.4, "centre_eV": -7.76, "lower_mark_eV": -7.9, "upper_mark_eV": -7.4}, "Ge 4p": {"electrons_per_atom": 3.1, "centre_eV": -1.52, "lower_mark_eV": -2.1, "upper_mark_eV": -1.2}, "Te 5s": {"electrons_per_atom": 1.6, "centre_eV": -11.99, "lower_mark_eV": -12.3, "upper_mark_eV": -11.8}, "Te 5p": {"electrons_per_atom": 4.4, "centre_eV": -3.73, "lower_mark_eV": -4.6, "upper_mark_eV": -3.0}}, "states_at_the_fermi_level_per_eV_per_atom": 0.42, "mean_states_per_eV_per_atom_in_ranges_from_the_fermi_level": {"−1.5 to 0 eV": 0.41, "−0.3 to 0 eV": 0.41, "0 to 0.3 eV": 0.46, "0 to 1.5 eV": 1.21}, "shares_at_the_fermi_level_percent": {"La 5d": 74, "La 4f": 12, "Te 5p": 6, "Ge 4p": 3, "the rest": 5}, "states_at_the_fermi_level_per_eV_per_atom_of_its_element": {"La 5d": 0.62, "La 4f": 0.1, "Ge 4s": 0.002, "Ge 4p": 0.11, "Te 5s": 0.002, "Te 5p": 0.062}}, "structure": {"cell": {"a": 9.153, "b": 12.848, "c": 4.512}, "sites": [["La", "4g", 0.2706, 0, 0], ["La", "4j", 0, 0.2621, 0.5], ["Ge", "2c", 0.5, 0, 0.5], ["Te", "2d", 0, 0, 0.5], ["Te", "4e", 0.25, 0.25, 0]], "relaxed_in": "r²SCAN+rVV10", "starting_structure": "a calculated one from the Open Quantum Materials Database"}, "ground_state": {"method": "r²SCAN+rVV10", "program": "our DFT code", "energy_above_hull_meV_per_atom": 3, "magnetic_order": "none"}, "notes_on_the_results": {"notes": ["Part of La 5d lies far down, among the s bands, which pull its lower mark down to −7.8 eV, and can pull its centre too, which comes out at −2.76 eV, so neither is given as a value.", "Within 1.5 eV of the Fermi level the density of states, per eV and atom and averaged over about 0.1 eV, is highest (6.18) at the upper end of that range. Within 1.5 eV of the Fermi level it is lowest (0.081) at −0.95 eV."]}, "run_times": {"this_property": ["Our DFT code, r²SCAN+rVV10 single point with density of states (8 atoms, 200 k-points, 1,215-point k-mesh for the density of states): 28 s on 16 vCPUs (AMD EPYC)."]}}